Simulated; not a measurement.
{"step": "Pt(CH3)3(Cp)* → Pt(CH3)2(Cp)* + CH3*", "covered_by": "N(CH3)2*, 6 in the cell, or 3.8 a nm²", "abbreviations": {"Cp": "cyclopentadienyl, C5H5"}, "face": "PtSi(011)", "about": "Part of a network of reactions for the thermal atomic layer deposition of PtSi on itself. The slab was cut from the crystal at rev-vdW-DF2's lattice (a = 5.657, b = 3.626, c = 5.967 Å), and is 8.2 Å thick, with its lowest 50% of atoms held and Si outermost. In rev-vdW-DF2 it had the lowest surface energy of 37 endings of 9 low-index faces that aren't polar, each in its smallest cell, at chemical potentials midway between those of the film's equilibria with its two neighbouring solids. In rev-vdW-DF2's tests of this slab with Cl, CO and an adatom, a finer k-mesh than the energies' moved an energy of adsorption by up to 0.02 eV (1.4%), and more held layers by 0.11 eV (9.7%), where the percentages are of those energies' mean size.", "method": "Plane-wave PAW DFT in our DFT code. rev-vdW-DF2 made the structures and vibrations, from starts that learned potentials proposed, and r²SCAN+rVV10, optB88-vdW and RPBE are single points on those structures. optB88-vdW is close kin to rev-vdW-DF2, so their agreement shows little. RPBE has no dispersion, so it binds large fragments too weakly, to the slab and to each other. A star marks what is adsorbed. Energies are electronic, with no zero-point energy unless they say so. PET-MAD ran with D3 dispersion. The slab is Pt48Si48, with its lowest 48 atoms held, in a cell of 1.58 nm² by 30 Å, with a dipole correction. Its k-mesh is 2×2 shifted for structures and 2×2 shifted for energies, which are extrapolated from a Gaussian smearing of 0.2 eV. Each energy had a search for lower electronic states. rev-vdW-DF2's also tested for a magnet, and the other methods have spin only where it found one. In a bond or a structure the slab's atoms are marked (s) and the layer's (l), and z is from the slab's highest atom under the layer alone. Atoms count as bonded within 1.22 times the sum of their covalent radii plus 0.1 Å, and hollows of different stacking aren't told apart. Wavenumbers are with the slab held still, so by the reduced mass the stretch of a bond to one of its atoms is too low, by up to about half where that atom is much the lighter. The layer is held still too, so the stretch of a heavy atom's bond to one of its light atoms can be several times too low. The layer's copies are spectators, and whatever the equation names is added to them. Every structure has that same count, which stay whole on the slab but are arranged anew, and its energy is taken against the layer alone, as its own search arranged it, which needn't be the lowest way. What is added can squeeze the spectators into the rest of a small cell, which can cost more than on a wide face at this coverage. Only a metal atom that is added, bare or in a complex, may bond to spectators, and not if one of its ligands is their like. Any other bond to one counts as another species, and so as another step. Whether such a layer would form, or last at a process's temperature, isn't tested here. Each reactant and product is at its lowest found, in a cell of its own with the whole layer. But Pt(CH3)3(Cp)* was sought by landing the free molecule, so a lower form may lie behind a barrier. A path may pass through such a form, and the values still count from the given one.", "the_layer_alone_in_rev-vdW-DF2": {"copies_by_their_bonds": {"N to 1 Si": 6}}, "search": "The learned potential PET-MAD began 18 scans and 40 guesses with the bonds half made, tried tops in 80 further arrangements of the spectators, and refined the lowest. DFT tried 2 of its lowest paths, and a lower one may exist. Moves between sites, of the spectators too, are taken to be faster than the step.", "known_errors": ["Against 15 barriers of small molecules on Ru, Rh, Ir and NiAl, derived from measurements (three are those of functionals that match molecular beams, one of them RPBE), the mean absolute error was 0.41 eV (46% of the mean size) in rev-vdW-DF2, 0.50 (55%) in r²SCAN+rVV10, 0.35 (39%) in optB88-vdW and 0.16 (18%) in RPBE. On average rev-vdW-DF2 put the 7 from the gas 0.56 eV (77%) too low, the 5 splittings on the surface 0.29 eV (31%) too low and the 3 recombinations 0.28 eV (22%) too high. In rev-vdW-DF2, 29 differences between them of over 0.2 eV (0.87 on average) were 58% off, and 86% had the right sign. So rev-vdW-DF2 missed our pass mark (0.2 eV and 25%, with differences under 50% off and 85% right in sign). RPBE met it. Trends between faces are barely tested. No measured case had a halogen, a precursor or a large ligand, or was on Mo or a silicide.", "In all 26 whole reactions that were checked against tabulated enthalpies (of metal halides, carbonyls and RuO₄), all four methods put the way from the gaseous precursor to the film too far uphill, by a mean 1.6 to 1.9 eV a molecule (47% to 57% of the mean size). Their spread doesn't show this error, and how it's shared among the steps is unknown.", "That check is of clean faces. Among spectators only two values were checked, water's binding among O on Ru and CO's barrier to burning among O on Rh (with 0.44 of a layer, against the measured 0.5), and the mean absolute error was 0.18 eV (20% of the mean size) in rev-vdW-DF2, 0.33 (37%) in r²SCAN+rVV10, 0.18 (21%) in optB88-vdW and 0.27 (30%) in RPBE. These are too few for a pass.", "A lower arrangement may exist. A fragment that is no step's reactant has seldom had such a start.", "Of 161 random states and tops on covered faces, a search twice as long from another seed found one lower by over 0.1 eV for 29 (18%), by 1.12 eV at most, and only a higher one for 25. It found one for 1 of the 2 that had none.", "In 14 random cases with no spin in the narrower cells, VASP's r²SCAN+rVV10 gave the saddles' heights over their two ends within 0.008 eV of this program's on average (1.0% of their mean size), and 0.04 eV at worst."], "outcome": "The top is a saddle that was converged on DFT's forces, with a negative curvature along its mode. DFT relaxations from its two sides gave the structures before and after it. Those could stop at 0.05 eV/Å, so either may be a shelf and no true minimum.", "top_above_the_reactants_eV": {"covered": {"rev-vdW-DF2": 0.97, "r²SCAN+rVV10": 0.91, "optB88-vdW": 0.93, "RPBE": 1.52, "range": "0.61 eV, 56% of their mean size (0.06 eV without RPBE)"}, "clean": {"rev-vdW-DF2": 0.38, "r²SCAN+rVV10": 0.42, "optB88-vdW": 0.36, "RPBE": 0.52}}, "top_above_the_free_molecule_eV": {"covered": {"rev-vdW-DF2": 0.46, "r²SCAN+rVV10": 0.31, "optB88-vdW": 0.22, "RPBE": 1.89, "range": "1.67 eV, 232% of their mean size (0.24 eV without RPBE)", "signs": "agree"}, "clean": {"rev-vdW-DF2": -0.45, "r²SCAN+rVV10": -0.64, "optB88-vdW": -0.55, "RPBE": 0.64}}, "rise_of_the_top_from_the_clean_face_eV": {"rev-vdW-DF2": 0.91, "r²SCAN+rVV10": 0.95, "optB88-vdW": 0.77, "RPBE": 1.25, "range": "0.48 eV, 49% of their mean size (0.18 eV without RPBE)", "signs": "agree"}, "rates": {"about": "By transition-state theory, at kT/h over the highest in free energy of the top and the two sides, with no tunnelling, diffusion or count of equivalent paths. Where two fragments meet, a constant is per site, and is to be multiplied by both coverages. The adsorbate's atoms vibrate harmonically on a rigid slab, with imaginary modes and those under 50 cm⁻¹ raised to that, which understates the entropy of what is loosely bound. They leave out the layer's own vibrations and the entropy of its arrangements. The products apart have no energy here, so no rise to them is counted.", "°C": [200, 300, 400], "forward": {"rev-vdW-DF2_zero_point_change_to_the_top_eV": -0.04, "rev-vdW-DF2_prefactor_over_the_top_at_300_°C_per_s": "9.1e+11", "log10_rate_constant_per_s": {"rev-vdW-DF2": [2.0, 3.8, 5.0], "r²SCAN+rVV10": [2.6, 4.3, 5.5], "optB88-vdW": [2.4, 4.1, 5.3], "RPBE": [-3.8, -1.0, 0.9], "range": [6.4, 5.3, 4.6], "range_without_RPBE": [0.6, 0.5, 0.5]}}, "from_the_gas": {"about": "Of an ideal gas that is trapped at every collision, and then either leaves or takes this step, on 15 sites a nm². It assumes a free way to where the path begins, which may be a ready hole in the layer, so the real chance may be orders of magnitude lower.", "collisions_per_site_and_s_at_10_Pa": [4600.0, 4200.0, 3900.0], "log10_chance_per_collision_if_the_way_in_is_free": {"rev-vdW-DF2": [-11.3, -10.3, -9.6], "r²SCAN+rVV10": [-9.8, -9.0, -8.5], "optB88-vdW": [-8.8, -8.2, -7.8], "RPBE": [-26.6, -22.9, -20.3], "range": [17.8, 14.7, 12.5], "range_without_RPBE": [2.5, 2.1, 1.8]}}}, "in_rev-vdW-DF2": {"apart": {"Pt(CH3)3(Cp)*": "it lies clear of the slab"}, "along_the_path": {"before": {"eV_against_the_top_on_the_structures_mesh": -0.74, "parting_Pt1–C6_Å": 2.07, "bonded": "it lies clear of the slab"}, "top": {"eV_against_the_top_on_the_structures_mesh": 0.0, "parting_Pt1–C6_Å": 2.48, "bonded": "C to 1 Si"}, "after": {"eV_against_the_top_on_the_structures_mesh": -1.19, "parting_Pt1–C6_Å": 4.67, "bonded": "C to 1 Si"}}, "at_the_top": {"bonds_to_the_slab_Å": {"C6–Si(s)": [2.34]}, "own_bonds_Å": {"Pt1–C2": 2.07, "Pt1–C6": 2.48, "Pt1–C10": 2.07, "Pt1–C14": 2.31, "Pt1–C16": 2.38, "C14–C16": 1.44, "Pt1–C18": 2.43, "C16–C18": 1.42, "Pt1–C20": 2.38, "C18–C20": 1.42, "Pt1–C22": 2.32, "C14–C22": 1.43, "C20–C22": 1.43}, "bader_charge_e": -0.1, "bader_charges_e": {"Pt1": 0.41, "C2": -0.1, "C6": -0.3, "C10": -0.09, "C14": -0.07, "C16": -0.1, "C18": -0.07, "C20": -0.1, "C22": -0.07}, "work_function_eV": {"the_layer_alone": 3.67, "with_it": 3.54}, "wavenumbers_cm-1": "504i 32 40 46 81 87 97 103 159 165 176 180 210 228 231 237 251 262 294 530 534 541 559 684 755 759 784 810 812 820 822 833 835 846 863 867 869 994 999 1042 1047 1108 1204 1230 1246 1321 1330 1332 1335 1410 1413 1415 1422 1423 1429 2923 2929 2998 3005 3018 3033 3035 3136 3142 3151 3157 3178 3194 3214", "to_the_nearest_spectators_Å": ["H8–H(l) 1.98", "H5–H(l) 2.08", "H19–H(l) 2.11"], "structure_Å": "Pt1 0.00 0.00 4.75; C2 2.07 0.02 4.79; H3 2.39 -0.88 5.35; H4 2.45 0.91 5.30; H5 2.50 -0.03 3.78; C6 0.34 -0.18 2.29; H7 0.88 0.76 2.23; H8 0.88 -1.10 2.52; H9 -0.73 -0.20 2.11; C10 -0.06 2.06 4.49; H11 -0.99 2.41 4.96; H12 0.80 2.54 4.99; H13 -0.06 2.35 3.43; C14 -1.28 -0.03 6.67; H15 -1.35 0.87 7.27; C16 -2.17 -0.44 5.63; H17 -3.06 0.09 5.31; C18 -1.70 -1.69 5.13; H19 -2.17 -2.27 4.34; C20 -0.52 -2.06 5.84; H21 0.06 -2.96 5.70; C22 -0.26 -1.03 6.81; H23 0.56 -1.01 7.51; Si(s) 0.80 -0.60 0.03; H(l) 0.68 -2.99 3.10; H(l) 4.37 0.59 3.12; H(l) -3.37 -2.30 2.61"}}, "notes": ["Pt(CH3)3(Cp)* is bound differently on the clean face (C to 1 Si), so the two faces' values are of unlike states.", "In RPBE the reactant lies above the free molecule at this structure, so barriers and rates from that state mean little there."], "run_times": ["a search for a fragment's layers with the learned potential PET-MAD (204 atoms): 10,237 s on 16 vCPUs (AMD EPYC).", "anneals by molecular dynamics, and relaxations with a learned potential, and not DFT (150 atoms): 107 s on one shared H100.", "relaxations with a learned potential, and not DFT (150 atoms): 2 s on one shared H100.", "rev-vdW-DF2 relaxation of a slab in our DFT code, 4 runs (150 atoms): 152 to 258 s each on 16 vCPUs (AMD EPYC).", "rev-vdW-DF2 single point on a slab in our DFT code, with a search for lower electronic states, 4 runs (150 to 173 atoms): 44 to 473 s each on 16 vCPUs (AMD EPYC, Intel Xeon).", "a search for a fragment's poses with the learned potential PET-MAD (119 atoms): 1,479 s on 16 vCPUs (Intel Xeon).", "a search for a step's saddles with the learned potential PET-MAD, 2 runs (119 to 173 atoms): 1,792 to 5,042 s each on 16 vCPUs (AMD EPYC, Intel Xeon).", "a search for a fragment's poses among spectators with the learned potential PET-MAD (173 atoms): 1,132 s on 16 vCPUs (Intel Xeon).", "rev-vdW-DF2 search for a saddle and its ends in our DFT code, with the learned potential PET-MAD choosing the steps (173 atoms): 1,924 s on 16 vCPUs (AMD EPYC).", "r²SCAN+rVV10 single point on a slab in our DFT code, with a search for lower electronic states, 2 runs (150 to 173 atoms): 237 to 264 s each on 16 vCPUs (AMD EPYC).", "optB88-vdW single point on a slab in our DFT code, with a search for lower electronic states, 2 runs (150 to 173 atoms): 64 to 109 s each on 16 vCPUs (AMD EPYC).", "RPBE single point on a slab in our DFT code, with a search for lower electronic states, 2 runs (150 to 173 atoms): 46 to 74 s each on 16 vCPUs (AMD EPYC, Intel Xeon).", "rev-vdW-DF2 force constants of an adsorbate by finite differences in our DFT code, 4 runs (173 atoms): 1,042 to 1,301 s each on 16 vCPUs (AMD EPYC, Intel Xeon)."]}